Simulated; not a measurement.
{"formula": "C13H14N6O6", "space_group": "P-1", "property": "orbital make-up of the electronic states", "method": {"name": "r²SCAN+rVV10, with Löwdin's projections of the states", "program": "our DFT code", "known_error": "In our tests on 61 crystals, our DFT code and VASP agreed within 0.05 eV on a centre and 1 point on a share nine times in ten, but another choice of orbitals often changes a share by 10 to 60% of itself, and typically moves a centre by 0.1 eV, or by 0.3 for an early metal's d and 0.7 for a metal's p."}, "notes": ["Our DFT code projects the states on free atoms' orbitals, made orthogonal by Löwdin's method, and our own script averages over energy, so counts and shares are approximate.", "A shell's centre is the mean energy of the middle 80% of its filled states, over all its element's atoms, and its marks are the means around their 10% and 90% points. Its count includes its share of the bonds, so a formally empty shell has one too.", "Energies are from the valence-band top, and states are counted down to −12 eV. A shell may have gaps between its marks, so its centre is a mean and needn't be a level. Weight in a distant band can pull a mark far out, and the centre too.", "The shares of the highest filled and the lowest empty state are means over any states that are degenerate with them. Those within 0.3 eV can differ, since a flatter band nearby can outweigh that state.", "The rest of the states lies in shells that aren't named, such as most elements' outer s, or in no orbital, as between the atoms.", "The remaining notes are on the crystal's structure and ground state.", "In a crystal of molecules, the gap in r²SCAN+rVV10 was typically 35 to 45% narrower than by G₀W₀ in our tests."], "caution": "Some of these results are doubtful; see the notes after them.", "values": {"filled_shells": {"C 2p": {"electrons_per_atom": 2.4, "centre_eV": -5.6, "lower_mark_eV": -9.8, "upper_mark_eV": -1.6}, "H 1s": {"electrons_per_atom": 0.6, "centre_eV": -5.91, "lower_mark_eV": -10.2, "upper_mark_eV": -3.3}, "O 2p": {"electrons_per_atom": 4.6, "centre_eV": -3.76, "lower_mark_eV": -7.8, "upper_mark_eV": -1.1}, "N 2p": {"electrons_per_atom": 3.3, "centre_eV": -5.19, "lower_mark_eV": -10.2, "upper_mark_eV": -1.3}}, "shares_within_0.3_eV_of_the_valence_band_top_percent": {"C 2p": 48, "N 2p": 26, "O 2p": 21, "H 1s": 3, "the rest": 1}, "shares_within_0.3_eV_of_the_conduction_band_bottom_percent": {"C 2p": 39, "N 2p": 37, "O 2p": 19, "H 1s": 1, "the rest": 4}, "shares_of_the_highest_filled_state_percent": {"C 2p": 49, "N 2p": 26, "O 2p": 21, "H 1s": 3, "the rest": 1}, "shares_of_the_lowest_empty_state_percent": {"C 2p": 40, "N 2p": 35, "O 2p": 19, "H 1s": 1, "the rest": 5}}, "structure": {"cell": {"a": 7.24, "b": 7.844, "c": 13.664, "alpha": 79.85, "beta": 77.64, "gamma": 67.02}, "sites": [["C", "2i", 0.005, 0.2579, 0.4032], ["C", "2i", 0.0614, 0.2565, 0.6916], ["C", "2i", 0.0801, 0.7173, 0.2217], ["C", "2i", 0.0785, 0.9901, 0.7772], ["C", "2i", 0.0916, 0.4075, 0.6258], ["C", "2i", 0.1861, 0.3885, 0.2566], ["C", "2i", 0.1969, 0.1624, 0.9833], ["C", "2i", 0.2888, 0.2445, 0.8909], ["C", "2i", 0.3358, 0.9672, 0.6211], ["C", "2i", 0.3444, 0.521, 0.1013], ["C", "2i", 0.4178, 0.6667, 0.3507], ["C", "2i", 0.4425, 0.1727, 0.8126], ["C", "2i", 0.4473, 0.3303, 0.7465], ["H", "2i", 0.0237, 0.2537, 0.4806], ["H", "2i", 0.1, 0.5297, 0.9103], ["H", "2i", 0.1135, 0.1331, 0.3706], ["H", "2i", 0.1282, 0.8416, 0.7975], ["H", "2i", 0.1508, 0.7282, 0.5968], ["H", "2i", 0.1953, 0.9397, 0.0654], ["H", "2i", 0.2617, 0.5404, 0.0396], ["H", "2i", 0.2903, 0.9848, 0.5477], ["H", "2i", 0.3398, 0.4943, 0.4545], ["H", "2i", 0.3894, 0.8204, 0.6492], ["H", "2i", 0.4143, 0.6249, 0.0886], ["H", "2i", 0.4591, 0.3815, 0.1061], ["H", "2i", 0.456, 0.0213, 0.6147], ["H", "2i", 0.463, 0.971, 0.196], ["O", "2i", 0.0548, 0.2614, 0.0404], ["O", "2i", 0.2213, 0.3937, 0.5493], ["O", "2i", 0.2737, 0.9809, 0.9986], ["O", "2i", 0.2914, 0.2321, 0.2338], ["O", "2i", 0.3033, 0.8077, 0.3888], ["O", "2i", 0.4341, 0.4952, 0.39], ["N", "2i", 0.0397, 0.4198, 0.3435], ["N", "2i", 0.0707, 0.8824, 0.1683], ["N", "2i", 0.1626, 0.0663, 0.693], ["N", "2i", 0.2051, 0.5445, 0.1963], ["N", "2i", 0.2138, 0.4326, 0.8681], ["N", "2i", 0.3073, 0.4884, 0.7817]], "relaxed_in": "r²SCAN+rVV10", "starting_structure": "a measured one from the Crystallography Open Database"}, "ground_state": {"method": "r²SCAN+rVV10", "program": "our DFT code", "energy_above_hull_meV_per_atom": 183, "magnetic_order": "none"}, "notes_on_the_results": {"notes": ["What a shell has below the lowest energy that is counted, as in the 2s bands of N, O and F, is left out, so its count can be short. That limit may run through a band here, so the marks and centres of H 1s and N 2p may depend on it."]}, "run_times": {"this_property": ["Our DFT code, r²SCAN+rVV10 single point with density of states (78 atoms, 48 k-points, 360-point k-mesh for the density of states): 4.5 min on 16 vCPUs (AMD EPYC)."]}}